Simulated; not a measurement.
{"formula": "Ca2SiTe4", "space_group": "Pnma", "property": "spin–orbit splittings at the band edges", "method": {"name": "r²SCAN with spin–orbit coupling", "program": "dft", "known_error": "In our tests on 11 semiconductors with no atom heavier than tellurium, r²SCAN's split-off energies were typically 5% under the measured ones (in Carrier and Wei, arXiv:cond-mat/0403409), while its gaps are usually too narrow, and its spin splittings have had only one test against measurement (Sakano et al., arXiv:1205.3005)."}, "notes": ["The bands, and so the gap, were made self-consistent with spin–orbit coupling, with no atom moved.", "The crystal has an inversion, which with time reversal keeps every level twofold, so no band's spins are split.", "Coordinates of k are in the reciprocal axes of the conventional cell.", "The remaining notes are on the crystal's structure and ground state.", "The gap in r²SCAN+rVV10 is typically 20 to 30% too narrow, by our tests.", "With spin–orbit coupling a gap in r²SCAN+rVV10 is usually too narrow, so it needn't be nearer the real one than the gap without."], "caution": "Some of these results are doubtful; see the notes after them.", "values": {"r²SCAN_gap_without_the_coupling_eV": 1.73, "r²SCAN_gap_with_the_coupling_eV": 1.49, "valence_top_at": "Γ", "conduction_bottom_at": "near k = (0, 0, 0.25)", "valence_spin_splitting_meV": 0, "valence_spin_splitting_coefficient_α_eV_Å": 0, "conduction_spin_splitting_meV": 0, "conduction_spin_splitting_coefficient_α_eV_Å": 0}, "structure": {"cell": {"a": 15.109, "b": 9.156, "c": 7.101}, "sites": [["Ca", "4a", 0, 0, 0], ["Ca", "4c", 0.2293, 0.25, 0.474], ["Si", "4c", 0.4091, 0.25, 0.8964], ["Te", "4c", 0.0643, 0.25, 0.7356], ["Te", "4c", 0.4092, 0.25, 0.2479], ["Te", "8d", 0.172, 0.5352, 0.2528]], "relaxed_in": "r²SCAN+rVV10", "starting_structure": "a guess, made by putting other elements into another crystal's structure, and relaxing or resizing it with learned potentials"}, "ground_state": {"method": "r²SCAN+rVV10", "program": "dft", "energy_above_hull_meV_per_atom": 50, "magnetic_order": "none"}, "notes_on_the_results": {"notes": ["Without the coupling, the valence edge at Γ has three levels within 151 meV. With it, the second pair of levels there lies 95 meV lower than the first, and the third 432 meV lower. The closest fit to one threefold level has a split-off energy of 366 meV. That doesn't count as a value, since without the coupling another level lies only 68 meV beyond them, and may be among those pairs.", "Without the coupling, the conduction edge isn't a threefold level that lies clear of the other bands, so it gets no split-off energy.", "The remaining notes are on the crystal's structure and ground state.", "The ground state's band edges weren't searched for again with spin–orbit coupling, so its gap with that may be too wide."]}, "run_times": {"this_property": ["r²SCAN single point (28 atoms, 12 k-points): 29 s on 4 vCPUs (Intel Xeon).", "r²SCAN single point (28 atoms, 48 k-points): 24 s on 16 vCPUs (AMD EPYC).", "r²SCAN single point with band energies, 2 runs (28 atoms, 12 k-points): 18 s (bands at 12 k-points) and 35 s (bands at 40 k-points) on 16 vCPUs (AMD EPYC).", "r²SCAN+SOC single point with band energies (28 atoms, 12 k-points, with a search for the band edges over many further k-points): 52 s on 16 vCPUs (AMD EPYC).", "Together these used 36 vCPU-minutes."]}}